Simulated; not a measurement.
{"fragment": "CHCCHCC", "formula": "C5H2", "face": "NiAl(100)", "about": "Part of a network of reactions for the thermal atomic layer deposition of NiAl on itself. The slab was cut from the crystal at rev-vdW-DF2's lattice (a = 2.881 Å), and is 8.6 Å thick, with its lowest 57% of atoms held and Al outermost. In rev-vdW-DF2 its surface energy is 26% above that of the lowest face that was tried, (110), at chemical potentials midway between those of the film's equilibria with its two neighbouring solids. In rev-vdW-DF2's tests of this slab with Cl, CO and an adatom, a finer k-mesh than the energies' moved an energy of adsorption by up to 0.02 eV (1.4%), a wider cell (where the site was the same) by 0.007 eV (0.4%), and more held layers by 0.03 eV (1.9%), where the percentages are of those energies' mean size.", "method": "Plane-wave PAW DFT. rev-vdW-DF2 made the structures and vibrations, from starts that learned potentials proposed, and r²SCAN+rVV10, optB88-vdW and RPBE are single points on those structures. optB88-vdW is close kin to rev-vdW-DF2, so their agreement shows little, and RPBE has no dispersion, so it binds large fragments too weakly. A star marks what is adsorbed. Each fragment is alone in its cell on a clean face, where a film that grows is crowded and rough. Energies are electronic, with no zero-point energy unless they say so. The slab is Al48Ni36, with its lowest 48 atoms held, in a cell of 1.00 nm² by 25 Å, with a dipole correction. Its k-mesh is 2×2 shifted for structures and 3×3 shifted for energies, which are extrapolated from a Gaussian smearing of 0.2 eV. Each energy had a search for lower electronic states. rev-vdW-DF2's also tested for a magnet, and the other methods have spin only where it found one. Free molecules and solids were relaxed in rev-vdW-DF2 too, in cells and meshes of their own, and each method has one cutoff for them and the slab. Atoms count as bonded within 1.22 times the sum of their covalent radii plus 0.1 Å, and hollows of different stacking aren't told apart. Wavenumbers are with the slab held still, so by the reduced mass the stretch of a bond to one of its atoms is too low, by up to about half where that atom is much the lighter.", "search": "The learned potential PET-MAD relaxed 112 starts, which were made by docking it at random sites. It then tried 96 changes to the lowest. Another learned potential relaxed 144 more starts. DFT relaxed 5 of the proposed structures.", "known_errors": ["Against 9 binding energies of H, O and small molecules on Ru, Rh and Ir, derived from measurements, the mean absolute error was 0.33 eV (29% of the mean size) in rev-vdW-DF2, 0.49 (43%) in r²SCAN+rVV10, 0.33 (29%) in optB88-vdW and 0.29 (25%) in RPBE. In rev-vdW-DF2, all of them were too strong. RPBE's error is mostly that of NH₃ and two alkanes, which it binds too weakly or not at all. In rev-vdW-DF2, 7 differences between them of over 0.2 eV (0.61 on average) were 25% off, and 100% had the right sign. So rev-vdW-DF2 missed our pass mark (0.2 eV and 25%, with differences under 50% off and 85% right in sign). Trends between faces are barely tested. No measured case had a halogen, a precursor or a large ligand, or was on Mo or a compound.", "A random 75 early fragments were searched again, about three times as hard and from another seed. In rev-vdW-DF2 that found a state over 0.1 eV lower (3% of a mean formation energy) in 6 of them, by at most 0.8 eV. The larger ones among them had had about 50 to 65 starts on PET-MAD, where later ones have 112."], "first_starts_that_became_something_else_on_PET-MAD": {"CHCCCC* + H*": 1}, "formation_energy_eV": {"reaction": "5 CH4(g) → CHCCHCC* + 9 H2(g)", "rev-vdW-DF2": 6.01, "r²SCAN+rVV10": 6.77, "optB88-vdW": 5.79, "RPBE": 7.3, "range": "1.51 eV, 23% of their mean size (0.98 eV without RPBE)", "signs": "agree"}, "in_rev-vdW-DF2": {"bonded": "C to 2 Al (×3)", "bonds_to_the_slab_Å": {"C1–Al(s)": [2.05, 2.05], "C5–Al(s)": [2.18, 2.19], "C6–Al(s)": [2.1, 2.1]}, "own_bonds_Å": {"C1–C2": 1.27, "C2–C3": 1.38, "C3–H4": 1.1, "C3–C5": 1.42, "C5–C6": 1.45, "C6–H7": 1.1}, "bader_charge_e": -3.24, "bader_charges_e": {"C1": -0.99, "C2": -0.34, "C3": 0.02, "H4": 0.05, "C5": -0.88, "C6": -1.1, "H7": 0.01}, "work_function_eV": {"clean": 4.22, "with_it": 4.14}, "largest_move_of_a_slab_atom_Å": 0.32, "wavenumbers_cm-1": "112 181 199 276 285 347 348 373 510 544 587 750 803 983 1080 1094 1221 1321 1822 2934 3021", "poses_and_their_eV_above_it_on_the_structures_mesh": [["C to 2 Al (×3)", 0.0], ["C to 2 Al (×4); C to 1 Al", 0.38], ["C to 3 Al and 1 Ni; C to 2 Al (×3); C to 1 Al", 0.42]], "structure_Å": "C1 0.00 0.00 1.55; C2 -0.57 -0.84 2.31; C3 -1.32 -1.95 2.64; H4 -1.54 -2.24 3.68; C5 -1.79 -2.69 1.52; C6 -2.59 -3.90 1.52; H7 -2.87 -4.29 2.51; Al(s) -0.90 1.10 0.07; Al(s) 1.36 -0.41 0.08; Al(s) -2.50 -1.38 -0.09; Al(s) -0.32 -2.84 -0.08; Al(s) -4.08 -3.72 0.04; Al(s) -1.86 -5.20 0.04"}, "run_times": ["a search for a fragment's poses with the learned potential PET-MAD (91 atoms): 716 s on 16 vCPUs (Intel Xeon).", "relaxations with a learned potential, and not DFT (91 atoms): 20 s on one shared H100.", "rev-vdW-DF2 relaxation of a slab, 6 runs (84 to 91 atoms): 49 to 288 s each on 16 vCPUs (AMD EPYC, Intel Xeon).", "rev-vdW-DF2 single point on a slab, with a search for lower electronic states, 3 runs (84 to 91 atoms): 25 to 523 s each on 16 vCPUs (AMD EPYC, Intel Xeon).", "r²SCAN+rVV10 single point on a slab, with a search for lower electronic states, 2 runs (84 to 91 atoms): 152 to 214 s each on 16 vCPUs (Intel Xeon).", "optB88-vdW single point on a slab, with a search for lower electronic states, 2 runs (84 to 91 atoms): 37 to 39 s each on 16 vCPUs (AMD EPYC).", "RPBE single point on a slab, with a search for lower electronic states, 2 runs (84 to 91 atoms): 41 to 58 s each on 16 vCPUs (AMD EPYC, Intel Xeon).", "rev-vdW-DF2 force constants of an adsorbate by finite differences in the DFT code, 2 runs (91 atoms): 332 to 1,312 s each on 16 vCPUs (Intel Xeon)."]}